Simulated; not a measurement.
{"formula": "C20H20N2O8Zn", "space_group": "P-1", "property": "band gap under pressure", "method": {"name": "r²SCAN+rVV10, from cells of slightly less and more volume with the shape and atoms relaxed, at 0 K", "program": "dft", "known_error": "In our tests of r²SCAN on nine mostly stiff crystals without moments, the gap's dE/d ln V was on average 1.0 eV from the measured one and its dE/dP 7 meV per GPa, though a soft crystal's error per GPa can be many times that."}, "notes": ["Its molecules, chains or layers are only weakly bound to one another, so the modulus, and any slope per GPa, is rough.", "The remaining notes are on the crystal's structure and ground state.", "The gap in r²SCAN+rVV10 is typically 20 to 30% too narrow, by our tests."], "caution": "Some of these results are doubtful; see the notes after them.", "structure": {"cell": {"a": 5.623, "b": 7.922, "c": 10.612, "alpha": 105.76, "beta": 96.27, "gamma": 98.45}, "sites": [["N", "2i", 0.005, 0.1944, 0.1866], ["H", "2i", 0.1303, 0.7739, 0.3885], ["H", "2i", 0.1307, 0.9894, 0.6054], ["H", "2i", 0.2386, 0.5581, 0.2487], ["H", "2i", 0.2593, 0.2405, 0.9448], ["H", "2i", 0.3155, 0.7335, 0.8766], ["H", "2i", 0.3278, 0.5157, 0.6663], ["H", "2i", 0.3262, 0.1432, 0.2683], ["H", "2i", 0.3392, 0.3507, 0.4887], ["H", "2i", 0.3859, 0.5432, 0.108], ["H", "2i", 0.4581, 0.1165, 0.9326], ["Zn", "1a", 0, 0, 0], ["C", "2i", 0.0022, 0.4372, 0.4346], ["C", "2i", 0.1298, 0.719, 0.1264], ["C", "2i", 0.1729, 0.7109, 0.7933], ["C", "2i", 0.1801, 0.5894, 0.6729], ["C", "2i", 0.1844, 0.2214, 0.2879], ["C", "2i", 0.1896, 0.3393, 0.4117], ["C", "2i", 0.2938, 0.8709, 0.4366], ["C", "2i", 0.2924, 0.9926, 0.5586], ["C", "2i", 0.3217, 0.635, 0.1884], ["C", "2i", 0.4961, 0.1227, 0.6223], ["O", "2i", 0.0853, 0.3597, 0.8943], ["O", "2i", 0.2086, 0.8619, 0.099], ["O", "2i", 0.3325, 0.155, 0.9846], ["O", "2i", 0.4692, 0.2398, 0.7384]], "relaxed_in": "r²SCAN+rVV10", "starting_structure": "a measured one from the Crystallography Open Database"}, "values": {"gap_slope_with_pressure_meV_per_GPa": 15.9, "gap_slope_with_log_volume_eV": -0.33, "least_direct_gap_slope_with_log_volume_eV": -0.39, "hydrostatic_bulk_modulus_GPa": 20.5}, "ground_state": {"method": "r²SCAN+rVV10", "program": "dft", "energy_above_hull_meV_per_atom": 190, "band_gap_eV": 1.8, "magnetic_order": "none"}, "notes_on_the_results": {"notes": ["With 2% less and more volume (steps of 0.02 in ln V), and the shape and atoms relaxed, the pressure changes by +0.45 and −0.37 GPa, which is a bulk modulus of 20.5 GPa. Each 1% of volume changes a by 0.43%, b by 0.55% and c by 0.08%, and the angles too.", "The r²SCAN+rVV10 gap changes by +7 meV when squeezed and by −6 meV when stretched, so dE/d ln V is −0.33 eV and dE/dP is 15.9 meV per GPa.", "The least direct gap changes by +8 meV when squeezed and by −8 meV when stretched, so its dE/d ln V is −0.39 eV and its dE/dP is 18.8 meV per GPa.", "A slope of under 1 eV in the volume is within the method's error, so even its sign is unsure."]}, "run_times": {"this_property": ["r²SCAN+rVV10 relaxation in a fixed cell, 9 runs (51 atoms, 96 k-points): from 20 s (1 step) to 86 s (10 steps) on 16 vCPUs (AMD EPYC), summing to 9.3 min.", "r²SCAN+rVV10 single point with band energies, 3 runs (51 atoms, 24 k-points, bands at 45 k-points): 12 to 15 s each on 16 vCPUs (AMD EPYC), summing to 40 s.", "Together these used 2.7 vCPU-hours."]}}